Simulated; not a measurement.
{"fragment": "SiN(CH3)2", "formula": "SiC2H6N", "face": "TaSi₂(10-12)", "about": "Part of a network of reactions for the thermal atomic layer deposition of TaSi2 on itself. The slab was cut from the crystal at rev-vdW-DF2's lattice (a = 4.800, c = 6.586 Å), and is 7.6 Å thick, with its lowest 52% of atoms held and Si outermost. In rev-vdW-DF2 it had the lowest surface energy of 24 endings of 6 low-index faces that aren't polar, each in its smallest cell, at chemical potentials midway between those of the film's equilibria with its two neighbouring solids. In rev-vdW-DF2's tests of this slab with Cl, CO and an adatom, a finer k-mesh than the energies' moved an energy of adsorption by up to 0.009 eV (0.6%), a wider cell (where the site was the same) by 0.01 eV (0.7%), and more held layers by 0.06 eV (3.8%), where the percentages are of those energies' mean size.", "method": "Plane-wave PAW DFT. rev-vdW-DF2 made the structures and vibrations, from starts that learned potentials proposed, and r²SCAN+rVV10, optB88-vdW and RPBE are single points on those structures. optB88-vdW is close kin to rev-vdW-DF2, so their agreement shows little, and RPBE has no dispersion, so it binds large fragments too weakly. A star marks what is adsorbed. Each fragment is alone in its cell on a clean face, where a film that grows is crowded and rough. Energies are electronic, with no zero-point energy unless they say so. The slab is Ta27Si60, with its lowest 45 atoms held, in a cell of 1.53 nm² by 25 Å, with a dipole correction. Its k-mesh is 2×2 shifted for structures and 3×3 shifted for energies, which are extrapolated from a Gaussian smearing of 0.2 eV. Each energy had a search for lower electronic states. rev-vdW-DF2's also tested for a magnet, and the other methods have spin only where it found one. Free molecules and solids were relaxed in rev-vdW-DF2 too, in cells and meshes of their own, and each method has one cutoff for them and the slab. Atoms count as bonded within 1.22 times the sum of their covalent radii plus 0.1 Å, and hollows of different stacking aren't told apart. Wavenumbers are with the slab held still, so by the reduced mass the stretch of a bond to one of its atoms is too low, by up to about half where that atom is much the lighter.", "search": "The learned potential PET-MAD relaxed 112 starts, which were made by docking it at random sites. It then tried 64 changes to the lowest. Another learned potential relaxed 144 more starts. DFT relaxed 5 of the proposed structures.", "known_errors": ["Against 9 binding energies of H, O and small molecules on Ru, Rh and Ir, derived from measurements, the mean absolute error was 0.33 eV (29% of the mean size) in rev-vdW-DF2, 0.49 (43%) in r²SCAN+rVV10, 0.33 (29%) in optB88-vdW and 0.29 (25%) in RPBE. In rev-vdW-DF2, all of them were too strong. RPBE's error is mostly that of NH₃ and two alkanes, which it binds too weakly or not at all. In rev-vdW-DF2, 7 differences between them of over 0.2 eV (0.61 on average) were 25% off, and 100% had the right sign. So rev-vdW-DF2 missed our pass mark (0.2 eV and 25%, with differences under 50% off and 85% right in sign). Trends between faces are barely tested. No measured case had a halogen, a precursor or a large ligand, or was on Mo or a compound.", "A random 75 early fragments were searched again, about three times as hard and from another seed. In rev-vdW-DF2 that found a state over 0.1 eV lower (3% of a mean formation energy) in 6 of them, by at most 0.8 eV. The larger ones among them had had about 50 to 65 starts on PET-MAD, where later ones have 112."], "first_starts_that_became_something_else_on_PET-MAD": {"N(CH3)2* + Si*": 4}, "formation_energy_eV": {"reaction": "2 CH4(g) + NH3(g) + SiH4(g) → SiN(CH3)2* + 4.5 H2(g)", "rev-vdW-DF2": 0.47, "r²SCAN+rVV10": 0.67, "optB88-vdW": 0.58, "RPBE": 1.63, "range": "1.16 eV, 139% of their mean size (0.20 eV without RPBE)", "signs": "agree"}, "in_rev-vdW-DF2": {"bonded": "Si to 3 Si and 2 Ta", "bonds_to_the_slab_Å": {"Si10–Si(s)": [2.5, 2.88, 2.92], "Si10–Ta(s)": [2.54, 2.56]}, "own_bonds_Å": {"C1–N5": 1.46, "N5–C6": 1.46, "N5–Si10": 1.71}, "bader_charge_e": -0.1, "bader_charges_e": {"C1": 0.35, "N5": -1.45, "C6": 0.34, "Si10": 0.6}, "work_function_eV": {"clean": 4.94, "with_it": 4.45}, "d_band_centre_of_the_bonded_atoms_when_clean_eV": 0.59, "largest_move_of_a_slab_atom_Å": 0.1, "wavenumbers_cm-1": "48 59 84 115 152 188 193 203 271 343 392 681 975 1044 1073 1119 1153 1266 1391 1413 1415 1429 1440 1462 2891 2895 2938 2946 2986 3013", "poses_and_their_eV_above_it_on_the_structures_mesh": [["Si to 3 Si and 2 Ta", 0.0], ["Si to 1 Si and 2 Ta", 0.23]], "structure_Å": "C1 0.00 0.00 2.88; H2 -0.38 -0.73 3.62; H3 0.29 0.92 3.42; H4 -0.82 0.26 2.19; N5 1.13 -0.55 2.15; C6 2.27 -0.87 3.00; H7 2.63 0.03 3.53; H8 3.10 -1.27 2.40; H9 1.99 -1.63 3.75; Si10 1.12 -0.92 0.48; Ta(s) -0.45 -0.79 -1.55; Ta(s) 2.66 -1.98 -1.23; Si(s) 0.40 1.67 -0.67; Si(s) 3.46 0.48 -0.45; Si(s) 0.26 -3.13 -0.30"}, "run_times": ["a search for a fragment's poses with the learned potential PET-MAD (97 atoms): 524 s on 16 vCPUs (AMD EPYC).", "relaxations with a learned potential, and not DFT (97 atoms): 28 s on one shared H100.", "rev-vdW-DF2 relaxation of a slab, 6 runs (87 to 97 atoms): 36 to 623 s each on 16 vCPUs (AMD EPYC, Intel Xeon).", "rev-vdW-DF2 single point on a slab, with a search for lower electronic states, 3 runs (87 to 97 atoms): 24 to 328 s each on 16 vCPUs (AMD EPYC).", "r²SCAN+rVV10 single point on a slab, with a search for lower electronic states, 2 runs (87 to 97 atoms): 135 to 290 s each on 16 vCPUs (AMD EPYC, Intel Xeon).", "optB88-vdW single point on a slab, with a search for lower electronic states, 2 runs (87 to 97 atoms): 43 to 122 s each on 16 vCPUs (AMD EPYC, Intel Xeon).", "RPBE single point on a slab, with a search for lower electronic states, 2 runs (87 to 97 atoms): 48 to 92 s each on 16 vCPUs (AMD EPYC).", "rev-vdW-DF2 force constants of an adsorbate by finite differences in the DFT code, 2 runs (97 atoms): 569 to 2,205 s each on 16 vCPUs (AMD EPYC, Intel Xeon)."]}